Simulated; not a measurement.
{"formula": "Zr2Ti3Cu2", "space_group": "R3m", "property": "plasma frequency and Fermi velocity", "method": {"name": "r²SCAN", "program": "The DFT code and BoltzTraP2 26.3.1", "known_error": "In our tests on 28 metals, its plasma frequencies missed the measured ones by 13% in the median and were mostly too high, most of all in the magnets Fe and FeSn, at 1.7 and 2.6 times the measured."}, "notes": ["BoltzTraP2 interpolated the bands from 595 irreducible k-points. The sums over the Fermi surface are at 300 K, without spin–orbit coupling. The plasma frequency is Drude's, unscreened. All electrons are taken to have one mean free path λ, which isn't calculated. Correlations that make electrons heavier are left out.", "These are the figures of the magnetic order that is given, and can change much with that order.", "The remaining notes are on the crystal's structure and ground state.", "r²SCAN can give a metal moments that are too large, or that the real one lacks, and can choose the wrong order."], "values": {"plasma_frequency_eV": 2.18, "rms_fermi_velocity_1e5_m_per_s": 2.18, "resistivity_times_mean_free_path_1e-16_ohm_m2": 24.4, "lowest_plasma_frequency_eV": 2.15, "highest_plasma_frequency_eV": 2.24, "resistivity_times_mean_free_path_along_best_axis_1e-16_ohm_m2": 24.2, "resistivity_times_mean_free_path_along_worst_axis_1e-16_ohm_m2": 24.8}, "structure": {"cell": {"a": 4.593, "c": 19.922}, "sites": [["Zr", "3a", 0, 0, 0], ["Zr", "3a", 0, 0, 0.4332], ["Ti", "3a", 0, 0, 0.169], ["Ti", "3a", 0, 0, 0.5795], ["Ti", "3a", 0, 0, 0.8503], ["Cu", "3a", 0, 0, 0.2931], ["Cu", "3a", 0, 0, 0.7191]], "relaxed_in": "r²SCAN", "starting_structure": "a calculated one from the Open Quantum Materials Database"}, "ground_state": {"method": "r²SCAN", "program": "dft", "energy_above_hull_meV_per_atom": 75, "magnetic_order": "antiferromagnetic"}, "notes_on_the_results": {"notes": ["The plasma frequency is 2.15 eV in the ab plane and 2.24 along c, with a root mean square of 2.18. On their own k-mesh, these sums have 0.66 states per eV and atom at the Fermi level.", "The resistivity times λ is 24.2 × 10⁻¹⁶ Ω m² in the ab plane and 24.8 along c, with a harmonic mean of 24.4."]}, "run_times": {"this_property": ["r²SCAN single point with band energies, 8 runs (14 atoms, 432 k-points, spin-polarised): from 32 s (bands at 48 k-points) to 1.9 min (bands at 320 k-points) on 16 vCPUs (AMD EPYC), summing to 10 min.", "BoltzTraP2, band interpolation and Boltzmann transport, 4 runs (14 atoms, 24 bands): from 3 s (48 irreducible k-points) to 7 s (595 irreducible k-points) on 4 vCPUs (AMD EPYC), summing to 19 s.", "Together these used 2.8 vCPU-hours."]}}